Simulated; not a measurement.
{"formula": "Ca3BN2I3", "space_group": "R32", "property": "refractive index and optical absorption", "method": {"name": "r²SCAN+rVV10 by independent particles, moved to HSE06's gap, without excitons, local fields, phonons or spin–orbit coupling", "program": "dft", "known_error": "In our tests on 54 crystals with direct gaps over 1.2 eV, it missed the refractive index measured below the gap by 3% on average, while Abbe numbers were about a quarter too high, and absorption near the edge was often only half the measured."}, "notes": ["If p, d or f levels of I form a band edge, spin–orbit coupling mixes them, which can brighten a weak or forbidden transition, though not one that parity forbids, and can shrink the spread between polarisations.", "The onsets rest on HSE06's gap, which is too narrow in such halides, and leave out excitons, which lower a real edge and so take back part of that error. In our tests on five, that gap lay from 1.5 eV under the measured edge of absorption to 0.3 above it.", "The remaining notes are on the crystal's structure and ground state.", "The gap in r²SCAN+rVV10 is typically 20 to 30% too narrow, by our tests."], "caution": "Some of these results are doubtful; see the notes after them.", "values": {"refractive_index_at_long_wavelengths": 1.94, "electronic_permittivity": 3.78, "refractive_index_at_589_nm": 2.0, "refractive_index_at_589_nm_by_polarisation": {"across c": 1.97, "along c": 2.05}, "birefringence_at_long_wavelengths": 0.075, "birefringence_at_589_nm": 0.084, "abbe_number": 25, "onset_of_direct_absorption_at_1_per_μm_eV": 4.85, "onset_above_band_gap_eV": 0.18, "onset_of_direct_absorption_at_10_per_μm_eV": 5.11, "direct_absorption_at_589_nm_per_μm": 0, "efficiency_of_an_ideal_solar_cell_0.5_μm_thick_by_direct_absorption_percent": 0.0}, "structure": {"cell": {"a": 16.615, "c": 12.334}, "sites": [["Ca", "9d", 0.5141, 0, 0], ["Ca", "9d", 0.7227, 0, 0], ["Ca", "18f", 0.0646, 0.9117, 0.6777], ["B", "3b", 0, 0, 0.5], ["B", "9e", 0.7644, 0, 0.5], ["N", "6c", 0, 0, 0.391], ["N", "18f", 0.0015, 0.7639, 0.3919], ["I", "9e", 0.2291, 0, 0.5], ["I", "9e", 0.4999, 0, 0.5], ["I", "18f", 0.084, 0.1791, 0.1477]], "relaxed_in": "r²SCAN+rVV10", "starting_structure": "a calculated one from the Materials Project"}, "ground_state": {"method": "r²SCAN+rVV10", "program": "dft", "energy_above_hull_meV_per_atom": 0, "magnetic_order": "none"}, "notes_on_the_results": {"notes": ["Every transition is moved up by 0.61 eV, which makes the least direct gap 4.74 eV, as in HSE06. The band gap in HSE06 is 4.67 eV, and without phonons nothing is absorbed between the two.", "The transition across r²SCAN+rVV10's least direct gap, at Γ, is weak: its Kane energy 2|p|²/m is 0.12 eV, as a mean over polarisations (0.09 across c and 0.17 along c). That is summed over the 3 transitions within about 0.03 eV of the lowest. The first transition at that point whose mean Kane energy is 1 eV or more lies 0.31 eV higher.", "Some polarisation reaches 1 per μm at 4.83 eV, and at 4.94 eV all of them do, a spread of 0.11 eV. By axis, it is first reached at 4.94 eV across c and 4.83 eV along c.", "Up to 12 eV, the mean ε₂, smoothed by 0.1 eV, has a peak of 6.9 at 7.4 eV.", "Spin–orbit coupling, which is left out, narrows the least direct gap by 0.16 eV, and may move the onsets by as much."]}, "run_times": {"this_property": ["HSE06 single point with band energies (36 atoms, 2×2×2 k-mesh, bands at 1 k-point): 32 s on 32 vCPUs (Intel Xeon).", "r²SCAN+rVV10 single point with independent-particle optics (36 atoms, 3×3×3 k-mesh, 423 bands, k·p interpolation between the k-points): 1.7 min on 16 vCPUs (AMD EPYC).", "r²SCAN+rVV10 single point with independent-particle optics (36 atoms, 3×3×3 k-mesh, 1 k-point for the optics, 146 empty bands): 56 s on 16 vCPUs (AMD EPYC).", "Together these used 59 vCPU-minutes."]}}